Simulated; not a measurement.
{"formula": "SrCa3Te4", "space_group": "Cmmm", "property": "point defect", "of": {"defect": "Sr vacancy"}, "method": {"name": "HSE06 supercell at one k-point, with the atoms held where r²SCAN+rVV10 left them after a search in PBEsol, and corrected for its size", "program": "VASP 6.6.1, with our DFT code for the band gap and the permittivities, and pydefect 0.10.1 for the correction", "known_error": "This sort of defect wasn't checked systematically, but donors' levels deeper than 0.1 eV were 0.3 eV from measured ones on average, and anion vacancies' 0.5 eV; it binds localised holes less deeply than our study in r²SCAN, by up to 2 eV in the widest gaps."}, "notes": ["Charges from +4 to −2 were calculated, in a supercell of 48 atoms whose images lie 12.0 Å apart. There, at one mean-value k-point, away from Γ, VASP relaxed 49 defect structures with PBEsol, and then, with r²SCAN+rVV10, the best at each charge that the defect held. A relaxation stops, often at its first step in the second functional, once it is predicted to gain under 4 meV more in the first or 8 meV in the second, and that gain is counted. One that runs out of steps may have up to 50 meV left. The size correction (after Kumagai and Oba) uses a static permittivity of 11.2.", "At a charge of 0 or above, the vacancy's holes can bond the anions around it in many ways. So further starting structures brought those anions together, or moved one towards the empty site. The most promising new structures, if any, were also relaxed in r²SCAN+rVV10, and count where it finds them clearly lower. A still lower one isn't ruled out.", "The remaining notes are on the crystal's structure and ground state.", "The gap in r²SCAN+rVV10 is typically 20 to 30% too narrow, by our tests.", "With spin–orbit coupling a gap in r²SCAN+rVV10 is usually too narrow, so it needn't be nearer the real one than the gap without."], "caution": "Some of these results are doubtful; see the notes after them.", "structure": {"cell": {"a": 9.095, "b": 12.858, "c": 4.545}, "sites": [["Sr", "2a", 0, 0, 0], ["Ca", "2b", 0.5, 0, 0], ["Ca", "4f", 0.25, 0.25, 0.5], ["Te", "4h", 0.2586, 0, 0.5], ["Te", "4i", 0, 0.2543, 0]], "relaxed_in": "r²SCAN+rVV10", "starting_structure": "a calculated one from the Alexandria database"}, "values": {"host_band_gap_eV": 2.31, "stable_charges": null, "transition_levels": [{"charges": "+2/-2", "above_valence_band_eV": null, "below_conduction_band_eV": null}]}, "ground_state": {"method": "r²SCAN+rVV10", "program": "our DFT code", "energy_above_hull_meV_per_atom": 9, "magnetic_order": "none"}, "notes_on_the_results": {"notes": ["VASP then ran HSE06 on six of the defect's structures and on the perfect cell, with the atoms held. Those are the states that were stable in r²SCAN or might become so, and the hybrid hasn't tested any other charge. The valence-band top is the perfect cell's highest level, moved by r²SCAN's step from its k-point to the true top, and the gap of 2.3 eV is HSE06's by our DFT code. These values leave out spin–orbit coupling, which narrows the ground state's gap by 0.27 eV.", "As the Fermi level rises through the gap, the defect's charge seems to go from +2 to −2. (+2/−2) isn't settled: at a charge of 0, a further hole may well be held like the one before it, but this method can't show by how much. The charge of +2 may not be stable at all, since the state at a charge of 0 may lie lower.", "Counting from the valence-band top, the study from r²SCAN+rVV10's energies, in the same gap, has (+2/−1) unsettled at 0.33 eV; (−1/−2) at 0.57 eV. That study's energy at a charge of −1 isn't plain r²SCAN's, whose self-interaction tends to spread a carrier. The trapped hole's energy is taken from its orbital, as calculated in the same structure without that carrier. Not all of that study's levels are settled.", "At a charge of −2, its 6 nearest Te (at first 3.27 Å away) move by under 0.05 Å on average. At a charge of +2, one Te atom nearby moves 2.7 Å, into the empty site, and then has 4 Te at 3.01 to 3.17 Å.", "With self-interaction taken out, the study in r²SCAN traps a hole 0.57 eV from the valence-band top, at a charge of −1. Methods can differ by half an eV or more on such a carrier, even on one structure.", "These further numbers aren't settled. By HSE06's own states, at +3, +2, +1, −1 and −2, (+2/−2) lies 0.46 eV above the valence-band top.", "At a charge of +2 it has in effect become Te on Sr's site beside a vacancy of Te. No barrier to that change was calculated, so a plain vacancy may persist, with other levels. Only the nearest neighbours are listed, so longer bonds may be left out."]}, "run_times": {"this_property": ["Our DFT code, r²SCAN single point, 2 runs (8 atoms): 9 s (32 k-points) and 18 s (128 k-points) on 4 vCPUs (AMD EPYC).", "Our DFT code, r²SCAN single point with band energies, 2 runs (8 atoms, 32 k-points): 10 s (bands at 15 k-points) and 16 s (bands at 63 k-points) on 4 vCPUs (AMD EPYC).", "Our DFT code, HSE06 single point with band energies (8 atoms, 45 k-points, bands at 1 k-point): 47 s on 16 vCPUs (Intel Xeon).", "Our DFT code, r²SCAN single point with band energies (8 atoms, 105 k-points, bands at 4 k-points): 10 s on 4 vCPUs (Intel Xeon).", "Our DFT code, r²SCAN DFPT Γ-point phonons, permittivity and Born charges with their ground state (8 atoms, 54 k-points, further k-points of its own for the field's response): 1.9 min on 16 vCPUs (Intel Xeon).", "pydefect, finite-size charge corrections, 59 runs: 1 to 4 s each on 4 vCPUs, summing to 2.4 min.", "Its runs, timed or not, include those on the perfect crystal, and the semilocal search for the defect's structures."]}}